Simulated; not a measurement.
{"formula": "Ti2CuAu2", "space_group": "C2/m", "property": "altermagnetism and spin splitting", "method": {"name": "r²SCAN", "program": "dft", "known_error": "Its classing of a given order agreed with a second analysis for all 137 antiferromagnets in our tests, so it is as sure as the calculated order and structure."}, "notes": ["The values leave out spin–orbit coupling.", "The remaining notes are on the crystal's structure and ground state.", "r²SCAN can give a metal moments that are too large, or that the real one lacks, and can choose the wrong order."], "values": {"is_altermagnet": false, "largest_spin_moment_within_a_sphere_μB": 0.7}, "structure": {"cell": {"a": 9.109, "b": 3.11, "c": 11.366, "beta": 99.29}, "sites": [["Ti", "4i", 0.0534, 0, 0.3511], ["Ti", "4i", 0.1479, 0, 0.0642], ["Cu", "4i", 0.2526, 0, 0.7469], ["Au", "4i", 0.3492, 0, 0.4408], ["Au", "4i", 0.4419, 0, 0.1534]], "relaxed_in": "r²SCAN", "starting_structure": "a calculated one from the Alexandria database"}, "ground_state": {"method": "r²SCAN", "program": "dft", "energy_above_hull_meV_per_atom": 44, "magnetic_order": "antiferromagnetic"}, "notes_on_the_results": {"notes": ["In the calculated order, spins are parallel out to 2.85 Å, and opposed in all of the Ti2–Ti2 pairs at 2.98 Å and in none of the Ti1–Ti1 pairs at 3.11 Å. An element's sites are numbered as they come in the structure. The real crystal's pattern can be another.", "It isn't an altermagnet, since a translation takes one spin's atoms to the other's, which makes the two spins' bands the same at every k-point. None of the orders that were searched is one."]}}